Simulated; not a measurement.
{"formula": "Ba2EuReO6", "space_group": "Fm-3m", "property": "orbital make-up of the electronic states", "method": {"name": "r²SCAN, with Löwdin's projections of the states", "program": "our DFT code", "known_error": "In our tests on 61 crystals, our DFT code and VASP agreed within 0.05 eV on a centre and 1 point on a share nine times in ten, but another choice of orbitals often changes a share by 10 to 60% of itself, and typically moves a centre by 0.1 eV, or by 0.3 for an early metal's d and 0.7 for a metal's p."}, "notes": ["Our DFT code projects the states on free atoms' orbitals, made orthogonal by Löwdin's method, and our own script averages over energy, so counts and shares are approximate.", "A shell's centre is the mean energy of the middle 80% of its filled states, over all its element's atoms, and its marks are the means around their 10% and 90% points. Its count includes its share of the bonds, so a formally empty shell has one too.", "What a shell has below the lowest energy that is counted, as in the 2s bands of N, O and F, is left out, so its count can be short.", "Energies are from the Fermi level, and states are counted down to −12 eV, or −17 for Ba 5p. A shell may have gaps between its marks, so its centre is a mean and needn't be a level. Weight in a distant band can pull a mark far out, and the centre too.", "Densities of states are of both spins, and are converged to about 5%, except beside narrow peaks and in dips. Those at the Fermi level are averaged over about 0.1 eV, so beside a steep edge they take in its tail.", "The rest of the states lies in shells that aren't named, such as most elements' outer s, or in no orbital, as between the atoms. Most metals' empty p shells aren't projected on, so their neighbours' counts and shares take in part of that weight.", "The empty d shell of Ba is projected on for the shares, and not for the counts.", "The d shells of Ba and Eu are wide enough to take in part of the neighbours' states, so their weight in the filled states and at the Fermi level can be too high.", "These states are calculated without spin–orbit coupling, which would split Ba 5p, Eu 4f and Re 5d.", "The remaining notes are on the crystal's structure and ground state.", "r²SCAN puts Eu's filled 4f levels too high, which narrows the gap of a compound of divalent Eu or closes it, and its volume can be 5% too small. It also binds trivalent Eu too weakly, by about 0.6 eV for each Eu atom beyond its usual error, in our test against measurement.", "Without a U, r²SCAN can turn an insulating oxide or halide with moments into a metal.", "The magnetic orders were compared without spin–orbit coupling, which is strong on Re, and can change which is lowest.", "r²SCAN can give a metal moments that are too large, or that the real one lacks, and can choose the wrong order."], "caution": "The crystal's structure or ground state is in some doubt; see the notes after the results.", "values": {"filled_shells": {"Ba 5p": {"electrons_per_atom": 5.9, "centre_eV": -13.7, "lower_mark_eV": -13.9, "upper_mark_eV": -13.2}, "Eu 5d": {"electrons_per_atom": 1.2, "centre_eV": -4.79, "lower_mark_eV": -7.1, "upper_mark_eV": -1.9}, "Eu 4f": {"electrons_per_atom": 6.6, "centre_eV": -0.46, "lower_mark_eV": -1.0, "upper_mark_eV": -0.3}, "Re 5d": {"electrons_per_atom": 4.1, "centre_eV": -5.83, "lower_mark_eV": -7.2, "upper_mark_eV": -0.6}, "O 2p": {"electrons_per_atom": 5.0, "centre_eV": -4.6, "lower_mark_eV": -6.9, "upper_mark_eV": -3.2}}, "states_at_the_fermi_level_per_eV_per_atom": 0.46, "mean_states_per_eV_per_atom_in_ranges_from_the_fermi_level": {"−1.5 to 0 eV": 0.53, "−0.3 to 0 eV": 0.36, "0 to 0.3 eV": 0.68, "0 to 1.5 eV": 0.33}, "shares_at_the_fermi_level_percent": {"Eu 4f": 40, "Re 5d": 30, "O 2p": 22, "Ba 5d": 3, "Eu 5d": 2, "the rest": 2}, "states_at_the_fermi_level_per_eV_per_atom_of_its_element": {"Ba 5d": 0.071, "Eu 5d": 0.11, "Eu 4f": 1.82, "Re 5d": 1.4, "O 2p": 0.17}}, "structure": {"cell": {"a": 8.503}, "sites": [["Ba", "8c", 0.25, 0.25, 0.25], ["Eu", "4a", 0, 0, 0], ["Re", "4b", 0.5, 0.5, 0.5], ["O", "24e", 0.2724, 0, 0]], "relaxed_in": "r²SCAN", "starting_structure": "a calculated one from the Materials Project"}, "ground_state": {"method": "r²SCAN", "program": "our DFT code", "energy_above_hull_meV_per_atom": 0, "magnetic_order": "ferromagnetic"}, "notes_on_the_results": {"notes": ["Within 1.5 eV of the Fermi level the density of states, per eV and atom and averaged over about 0.1 eV, is highest (1.82) at −0.35 eV. It stays above half of that from −0.47 to −0.28 eV. Unaveraged, it is under 0.002, as in a gap or a very light band, from about −2.82 to −1.02 eV.", "The remaining notes are on the crystal's structure and ground state.", "Its Eu has a moment of about 6 μB, which marks it as trivalent, or nearly so. The real trivalent ion has no moment in its ground state, since its orbital moment, which is left out here, cancels its spin. r²SCAN also puts its one empty majority-spin 4f level at or just above the Fermi level, which closes any real gap or makes it far too narrow.", "The Re ions lie on a symmetry axis and, by a rough count from the net moment, may have their d level partly filled. Uniform strains that split it led to no clearly lower state, but no run started from a Jahn–Teller distortion that alternates from ion to ion. So r²SCAN could have missed a gap that needs such a distortion, or an order of the orbitals or charges."]}, "run_times": {"this_property": ["Our DFT code, r²SCAN single point with density of states, 2 runs (10 atoms, 7×7×7 k-mesh, 14×14×14 k-mesh for the density of states, spin-polarised): 26 to 33 s each on 16 vCPUs (AMD EPYC).", "Of these, the runs added for the analysis of the shells (methods run: r²SCAN) used 8.8 vCPU-minutes.", "Of these, the runs added for the analysis of the Fermi level (methods run: r²SCAN) used 6.9 vCPU-minutes.", "A calculation may also rest on runs that weren't added for it."]}}